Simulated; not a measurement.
{"formula": "Ta3N5", "space_group": "Cmcm", "property": "the optical frequencies, with the atoms that move in each", "method": {"name": "lattice dynamics at Γ, starting from the crystal as relaxed in optB88-vdW", "program": "VASP 6.6.1", "run_in": "optB88-vdW", "as_run": ["VASP calculated the vibrations at Γ from displacements in optB88-vdW, for the relaxed crystal."], "in_general": "The harmonic frequencies at the zone centre of the primitive cell are calculated in the ground state's own method and magnetic order, for a metal or an insulator. They leave out the longitudinal shift, anharmonicity and the rest of the zone, so they can't show that a crystal is stable. Against 15 or more crystals' measurements, r²SCAN's and HSE06's highest frequency was typically 2 or 3% off, more if soft. Our DFT code gives the force constants, or VASP the forces on displaced atoms, from which our own scripts take them. The scripts impose the crystal's symmetry and the acoustic sum rule, and find the modes."}, "notes": ["VASP calculated the vibrations at Γ from displacements in optB88-vdW, for the relaxed crystal."], "structure": {"cell": {"a": 3.895, "b": 10.31, "c": 10.336}, "sites": [["Ta", "4c", 0, 0.1974, 0.25], ["Ta", "8f", 0, 0.1332, 0.56], ["N", "4c", 0, 0.7633, 0.25], ["N", "8f", 0, 0.0471, 0.1193], ["N", "8f", 0, 0.3086, 0.0738]], "relaxed_in": "optB88-vdW", "starting_structure": "a measured one from the Crystallography Open Database"}, "values": {"lowest_optical_vibration_at_Γ_in_cm⁻¹": 83, "highest_vibration_at_Γ_without_the_longitudinal_shift_in_cm⁻¹": 875}, "notes_on_the_results": {"notes": ["Optical vibrations at Γ in cm⁻¹, each with the element that has the largest share of its kinetic energy: 83 (93% Ta), 85 (96% Ta), 87 (93% Ta), 95 (99% Ta), 101 (97% Ta), 115 (99% Ta), 117 (99% Ta), 122 (97% Ta), 134 (99% Ta), 151 (94% Ta), 164 (91% Ta), 178 (97% Ta), 180 (100% N), 194 (95% Ta), 226 (97% Ta), 240 (96% N), 257 (86% N), 262 (97% Ta), 271 (95% N), 292 (94% N), 305 (91% N), 312 (94% N), 383 (96% N), 391 (96% N), 455 (94% N), 455 (95% N), 485 (98% N), 496 (98% N), 501 (96% N), 505 (100% N), 531 (97% N), 531 (97% N), 537 (97% N), 566 (99% N), 576 (98% N), 589 (99% N), 594 (100% N), 669 (96% N), 677 (99% N), 685 (99% N), 724 (99% N), 762 (99% N), 831 (98% N), 845 (99% N), 875 (100% N). In a polar crystal these are the transverse frequencies.", "Each element's frequency in cm⁻¹, if one of its atoms moved in every primitive cell, all in step, with the other atoms held, as a root mean square over sites and directions: Ta 168 and N 544. That leaves out the forces between an atom and its own copies, the nearest 3.9 Å away, so an atom that moved alone could be far faster. The root mean square of all the frequencies at Γ, with the three acoustic ones as zero, is 443 cm⁻¹."]}, "run_times": {"this_calculation": ["VASP, optB88-vdW forces in one displaced cell for Γ phonons, 18 runs (16 atoms, 108 k-points): 2.7 to 7.3 min each on 16 vCPUs, summing to 89 min."]}}